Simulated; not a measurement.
{"formula": "VCrGa", "space_group": "C2/m", "property": "band gap", "method": {"name": "HSE06, without phonons or spin–orbit coupling", "program": "dft", "known_error": "In our tests HSE06 closed several narrow gaps, of up to 0.3 eV, and an optical one of 0.75 eV. A zero can also be false where the real crystal has a lower symmetry."}, "notes": ["The remaining notes are on the crystal's structure and ground state.", "r²SCAN puts the magnetic metals Cr, Fe and Co too low in energy beside many of their compounds, so one that has been made can seem unstable, most of all where that element is among its competing phases.", "r²SCAN can give a metal moments that are too large, or that the real one lacks, and can choose the wrong order."], "caution": "Some of these results are doubtful; see the notes after them.", "values": {"band_gap_eV": 0.0}, "structure": {"cell": {"a": 8.993, "b": 4.216, "c": 5.208, "beta": 125.5}, "sites": [["V", "4i", 0.1704, 0, 0.1087], ["Cr", "4i", 0.1638, 0, 0.599], ["Ga", "4i", 0.4973, 0, 0.7484]], "relaxed_in": "r²SCAN", "starting_structure": "a calculated one from the Alexandria database"}, "ground_state": {"method": "r²SCAN", "program": "dft", "energy_above_hull_meV_per_atom": 98, "band_gap_eV": 0.0, "magnetic_order": "antiferromagnetic"}, "notes_on_the_results": {"notes": ["The moments change markedly in HSE06: one on Cr is 2.59 μB, against 1.77 μB in r²SCAN.", "In a metal a hybrid usually overstates the moments of d electrons, so the larger moment needn't be the right one.", "The remaining notes are on the crystal's structure and ground state.", "The crystal lies 98 meV per atom above another structure of this formula, one from Alexandria in space group I4mm."]}, "run_times": {"this_property": ["HSE06 single point with band energies (12 atoms, 96 k-points, bands at 11 k-points, spin-polarised): 1.7 min on 16 vCPUs (AMD EPYC).", "HSE06 single point (12 atoms, 96 k-points, spin-polarised): 89 s on 16 vCPUs (Intel Xeon).", "Together these used 50 vCPU-minutes."]}}